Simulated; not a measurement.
{"material": "amorphous SiO₂/largely crystalline HfO₂ with an oxide layer of W, at 3.6×10¹⁴ cations/cm²", "family": "thinner and thicker dipole layers between amorphous silica and largely crystalline hafnia", "design": {"dopant": "W", "codopant": null, "share": 50, "cations": 4}, "added_cations_1e14_per_cm2": {"W": 3.63}, "method": "Learned potentials made this structure. NEP89 quenched the two films, and PET-MAD relaxed them, and then, with every mass set to 25 u, melted the middle of the stack at 5000 K, held it at 3200 K for 4.5 ps, cooled it to 1400 K in 9 ps and then to 100 K, and relaxed it. r²SCAN at 500 eV (PAW, Γ point, dipole correction) then relaxed it for up to 12 steps, towards 0.12 eV/Å. Atoms tagged 0 stayed where the potentials put them, and those tagged 2 moved as one body. The undoped stacks' and crystalline oxides' values were calculated beforehand in the DFT code, with the same PAW files. A threshold shift is the vacuum step of a blank, which is the same stack with a layer of HfO₂, less this stack's. The blank's layer has as many cations as this one. What HSE06 adds to the blank is taken from a blank with eight. No cell was tested for whether bonds still join the silica to the hafnia.", "check_against_measurements": "At this dose the method failed its check. With La, Al and Y, mean shifts from the blank were 0.165 V off, where predicting no shift gives 0.166, though the three came out in the measured order. From the stack with no layer, which wasn't the check's zero, they were 0.05 V off. The measured values were interpolated or scaled from other doses, and the other elements and quantities are unchecked at this one. No measured shift was compared for W.", "limits": "There is no silicon channel, gate metal or fixed charge, and the layer was put at the interface by hand. The potentials have no explicit long-range electrostatics. PET-MAD's energies favour large dipoles more than r²SCAN's do, so it probably exaggerates differences between layers. The slab's free faces can set its gap. The melt's height is fixed by an assumed volume for each oxide, which the added thickness mostly repeats.", "note": "This is one small glass. Its step scatters from glass to glass by 0.6 to 1.2 V, depending on the layer, so only the mean of many is a prediction. A state's shares are as the DFT code divides it among the atoms, and another division would give other shares.", "zero_of_the_shifts": "The blank only adds HfO₂ to HfO₂, which should shift nothing, yet its vacuum step lies 0.21 ± 0.05 V from that of the stack with no layer, for an unknown cause. So the zero of these shifts is unsure by about that much, and those from the blank were mostly more negative than the measured ones. This layer's mean shift is negative from the blank and positive from the stack with no layer, so the calculation doesn't show which way it moves a threshold.", "threshold_shift_of_all_cells_V": {"mean": -0.189, "standard_error": 0.075, "cells": 126, "mean_from_the_stack_with_no_layer": 0.023}, "r2SCAN": {"vacuum_step_hafnia_less_silica_eV": -1.154, "slab_gap_eV": 2.627, "highest_filled_state_shares": {"O": 0.95, "Si": 0.0, "Hf": 0.05, "W": 0.0}, "lowest_empty_state_shares": {"O": 0.36, "Si": 0.01, "Hf": 0.05, "W": 0.58}, "threshold_shift_V": 0.094, "largest_force_left_eV_per_angstrom": 0.07, "dopants": {"W": {"effective_coordination_number": 4.74, "oxygen_bond_angstrom": 1.849, "share_of_its_oxygens_on_Si": 0.15, "share_of_its_oxygens_on_Hf": 0.75}}, "Si_O_Si_bridges": 43, "oxygens_on_one_Si": 10, "O_O_bonds": 0}, "structure_from_the_learned_potentials": {"cell_angstrom": [10.5, 10.5, 29.0], "elements": "O O Si O O O O Si Si O O Si O O O Si O O Si Si Si O O Si O O O Si O O Si Si O O O O O Si Si O O O Si Si O O Si O O Si O O O O O O O O O Si O Si Si O O O O Si Si O O Si Hf O O O Hf Hf O O O Hf O Hf O Hf Hf O O Hf Hf O O O O Hf O O O O Hf Hf O Hf Hf O O O O O O O O O Hf Hf Hf Hf O O O O O Hf O O Hf O O O O Hf O O O Hf Hf O O O Hf O O O W O O O O W O O O O O O O W W O", "tags": "1000101110101100011011011111001100111011010100010001010111100101000010001122121211112122222221222112121221121122111212221221111111121222112212211111111111111111", "positions_angstrom": [[9.744, 1.485, 11.537], [0.514, 7.755, 8.242], [7.578, 5.099, 6.281], [5.448, 2.96, 7.635], [0.183, 9.68, 10.651], [6.96, 9.418, 6.064], [9.919, 6.462, 12.507], [8.473, 2.487, 11.794], [2.578, 0.592, 9.641], [1.35, 4.02, 5.696], [1.499, 9.57, 13.347], [0.034, 3.964, 6.681], [1.201, 1.441, 9.681], [4.166, 9.849, 13.066], [3.249, 5.728, 5.927], [6.077, 6.374, 8.534], [7.47, 6.648, 5.707], [9.931, 6.083, 10.041], [10.348, 0.713, 10.238], [3.808, 7.034, 6.691], [6.13, 4.947, 13.636], [7.463, 1.989, 10.588], [5.039, 7.69, 5.862], [6.594, 2.312, 14.424], [1.15, 4.777, 11.567], [7.727, 9.764, 10.57], [5.83, 3.723, 14.626], [5.124, 4.948, 10.874], [6.71, 7.757, 7.968], [0.316, 5.029, 7.872], [6.835, 0.557, 10.042], [2.726, 10.496, 12.791], [4.504, 6.445, 8.065], [2.979, 3.756, 7.768], [7.833, 2.381, 13.309], [2.766, 0.275, 11.22], [9.044, 4.008, 11.574], [4.164, 3.02, 8.592], [10.085, 5.237, 11.446], [7.204, 7.542, 12.25], [4.05, 3.232, 5.444], [2.051, 6.039, 9.486], [5.555, 2.891, 6.029], [7.678, 9.054, 12.032], [9.461, 0.794, 8.875], [3.743, 1.508, 9.0], [9.966, 0.881, 7.345], [5.504, 0.452, 11.026], [0.534, 10.145, 7.033], [2.902, 4.169, 6.176], [2.411, 9.718, 8.772], [6.017, 6.057, 10.097], [6.595, 4.036, 5.516], [6.015, 4.439, 12.107], [0.008, 2.388, 7.069], [5.442, 1.458, 13.669], [4.983, 6.1, 13.93], [3.763, 5.526, 11.49], [1.958, 7.323, 11.72], [0.559, 6.25, 8.883], [9.084, 4.483, 6.115], [5.471, 0.209, 12.657], [1.488, 8.949, 7.686], [4.658, 3.743, 9.93], [8.576, 0.774, 6.535], [6.12, 1.372, 5.854], [6.996, 5.216, 7.816], [7.029, 0.372, 6.79], [2.27, 5.891, 11.089], [2.605, 8.134, 6.8], [6.599, 0.377, 8.414], [6.583, 7.89, 6.343], [1.872, 2.316, 18.225], [3.13, 9.074, 19.851], [6.576, 5.594, 23.548], [1.657, 0.346, 21.742], [4.496, 3.805, 19.452], [2.768, 9.093, 22.024], [5.581, 5.5, 19.595], [9.434, 3.844, 21.544], [2.374, 1.247, 13.806], [2.144, 5.646, 17.966], [5.94, 3.674, 17.854], [9.501, 3.712, 19.405], [4.134, 2.096, 23.512], [0.42, 8.432, 12.137], [0.182, 0.342, 23.129], [4.187, 0.346, 21.548], [9.382, 2.095, 23.503], [2.771, 2.095, 22.033], [8.018, 5.593, 22.02], [9.381, 5.598, 23.499], [6.578, 9.089, 23.548], [0.265, 1.976, 19.355], [1.325, 2.094, 23.556], [5.433, 0.34, 23.133], [4.184, 3.843, 21.549], [4.358, 8.322, 15.627], [7.962, 7.835, 15.639], [6.903, 3.841, 21.741], [4.726, 7.383, 19.527], [5.431, 7.341, 23.126], [0.621, 9.68, 19.127], [5.432, 3.842, 23.134], [8.02, 2.093, 22.026], [10.319, 7.328, 14.937], [3.092, 2.15, 19.906], [1.654, 3.844, 21.743], [5.869, 0.366, 17.776], [2.935, 0.456, 17.977], [9.432, 7.342, 21.537], [6.904, 0.342, 21.739], [9.994, 0.682, 14.597], [0.82, 7.25, 17.58], [8.452, 7.126, 13.82], [0.179, 3.843, 23.132], [7.152, 9.278, 18.226], [2.768, 5.595, 22.026], [1.324, 5.596, 23.55], [9.436, 0.347, 21.541], [8.266, 5.287, 19.785], [4.182, 7.341, 21.542], [6.577, 2.09, 23.552], [4.387, 0.347, 19.425], [8.185, 2.107, 19.874], [8.332, 0.703, 17.87], [9.581, 0.288, 19.474], [5.592, 9.222, 19.631], [1.222, 1.94, 16.32], [3.456, 7.373, 17.954], [9.106, 8.98, 12.834], [0.179, 7.343, 23.124], [8.157, 9.382, 19.907], [1.651, 7.344, 21.732], [4.134, 9.091, 23.499], [8.018, 9.092, 22.018], [7.09, 5.392, 18.122], [6.578, 7.389, 18.323], [6.902, 7.343, 21.731], [1.326, 9.09, 23.548], [2.05, 9.032, 18.042], [9.383, 9.094, 23.494], [4.132, 5.596, 23.504], [5.642, 2.022, 19.479], [6.95, 2.022, 17.923], [6.929, 1.918, 15.988], [5.65, 5.898, 16.569], [3.214, 3.811, 17.863], [7.615, 5.392, 13.998], [4.36, 6.603, 15.6], [8.904, 5.926, 17.177], [0.706, 4.284, 18.392], [9.154, 8.89, 17.579], [6.821, 9.966, 13.049], [8.32, 3.441, 17.779], [3.018, 5.57, 19.821], [1.364, 9.666, 16.146], [1.112, 0.616, 15.097], [9.593, 7.456, 16.594], [2.768, 5.808, 15.968]]}, "structure_after_r2SCAN": {"cell_angstrom": [10.5, 10.5, 29.0], "elements": "O O Si O O O O Si Si O O Si O O O Si O O Si Si Si O O Si O O O Si O O Si Si O O O O O Si Si O O O Si Si O O Si O O Si O O O O O O O O O Si O Si Si O O O O Si Si O O Si Hf O O O Hf Hf O O O Hf O Hf O Hf Hf O O Hf Hf O O O O Hf O O O O Hf Hf O Hf Hf O O O O O O O O O Hf Hf Hf Hf O O O O O Hf O O Hf O O O O Hf O O O Hf Hf O O O Hf O O O W O O O O W O O O O O O O W W O", "tags": "1000101110101100011011011111001100111011010100010001010111100101000010001122121211112122222221222112121221121122111212221221111111121222112212211111111111111111", "positions_angstrom": [[9.753, 1.576, 11.482], [0.514, 7.755, 8.242], [7.578, 5.099, 6.281], [5.448, 2.96, 7.635], [0.205, 9.719, 10.744], [6.96, 9.418, 6.064], [9.795, 6.597, 12.479], [8.494, 2.592, 11.689], [2.586, 0.586, 9.626], [1.35, 4.02, 5.696], [1.66, 9.599, 13.39], [0.034, 3.964, 6.681], [1.217, 1.439, 9.69], [4.301, 9.971, 13.064], [3.249, 5.728, 5.927], [6.077, 6.374, 8.534], [7.47, 6.648, 5.707], [9.917, 6.143, 10.019], [10.356, 0.721, 10.242], [3.808, 7.034, 6.691], [6.199, 5.081, 13.616], [7.494, 2.1, 10.476], [5.039, 7.69, 5.862], [6.686, 2.451, 14.322], [1.086, 4.884, 11.637], [7.754, 9.879, 10.574], [5.976, 3.869, 14.641], [5.104, 4.973, 10.881], [6.71, 7.757, 7.968], [0.316, 5.029, 7.872], [6.859, 0.65, 10.01], [2.838, 10.535, 12.745], [4.504, 6.445, 8.065], [2.979, 3.756, 7.768], [7.877, 2.518, 13.192], [2.83, 0.206, 11.172], [9.012, 4.12, 11.493], [4.164, 3.02, 8.592], [10.031, 5.358, 11.45], [7.12, 7.815, 12.398], [4.05, 3.232, 5.444], [2.039, 6.027, 9.505], [5.555, 2.891, 6.029], [7.706, 9.272, 12.074], [9.461, 0.794, 8.875], [3.743, 1.508, 9.0], [9.966, 0.881, 7.345], [5.535, 0.593, 10.995], [0.534, 10.145, 7.033], [2.902, 4.169, 6.176], [2.411, 9.718, 8.772], [5.999, 6.084, 10.103], [6.595, 4.036, 5.516], [6.025, 4.51, 12.114], [0.008, 2.388, 7.069], [5.441, 1.703, 13.588], [5.086, 6.268, 13.872], [3.731, 5.523, 11.503], [1.945, 7.38, 11.711], [0.559, 6.25, 8.883], [9.084, 4.483, 6.115], [5.529, 0.421, 12.628], [1.488, 8.949, 7.686], [4.662, 3.758, 9.929], [8.576, 0.774, 6.535], [6.12, 1.372, 5.854], [6.996, 5.216, 7.816], [7.029, 0.372, 6.79], [2.244, 5.928, 11.112], [2.605, 8.134, 6.8], [6.599, 0.377, 8.414], [6.583, 7.89, 6.343], [2.269, 2.252, 17.987], [3.608, 9.002, 19.542], [7.02, 5.528, 23.248], [2.1, 0.28, 21.442], [4.913, 3.77, 19.16], [3.212, 9.027, 21.723], [6.006, 5.448, 19.328], [9.877, 3.778, 21.243], [2.434, 1.336, 13.654], [2.511, 5.536, 17.769], [6.341, 3.652, 17.598], [9.885, 3.618, 19.114], [4.577, 2.03, 23.212], [0.447, 8.479, 12.263], [0.625, 0.276, 22.829], [4.63, 0.281, 21.248], [9.826, 2.03, 23.203], [3.214, 2.03, 21.732], [8.461, 5.527, 21.72], [9.824, 5.532, 23.199], [7.021, 9.023, 23.248], [0.646, 1.883, 19.059], [1.768, 2.028, 23.256], [5.876, 0.274, 22.832], [4.628, 3.777, 21.248], [4.329, 8.488, 15.551], [8.217, 8.205, 15.76], [7.347, 3.775, 21.441], [5.203, 7.344, 19.258], [5.875, 7.275, 22.826], [1.16, 9.622, 18.958], [5.875, 3.776, 22.833], [8.463, 2.027, 21.725], [10.482, 7.636, 14.658], [3.528, 2.09, 19.617], [2.098, 3.778, 21.442], [6.288, 0.34, 17.49], [3.357, 0.419, 17.67], [9.875, 7.276, 21.236], [7.348, 0.276, 21.438], [10.096, 0.762, 14.507], [1.234, 7.23, 17.318], [8.42, 7.365, 13.887], [0.623, 3.778, 22.831], [7.594, 9.2, 17.808], [3.211, 5.529, 21.726], [1.767, 5.53, 23.25], [9.879, 0.281, 21.241], [8.695, 5.231, 19.471], [4.626, 7.275, 21.242], [7.02, 2.024, 23.252], [4.832, 0.293, 19.124], [8.576, 2.027, 19.556], [8.761, 0.684, 17.523], [10.008, 0.136, 19.144], [6.026, 9.185, 19.252], [1.459, 1.978, 16.147], [3.87, 7.252, 17.696], [9.128, 9.144, 12.848], [0.622, 7.277, 22.823], [8.516, 9.36, 19.606], [2.094, 7.278, 21.431], [4.578, 9.026, 23.198], [8.461, 9.026, 21.718], [7.506, 5.362, 17.836], [7.065, 7.328, 18.168], [7.345, 7.277, 21.43], [1.769, 9.024, 23.248], [2.512, 9.018, 17.767], [9.827, 9.028, 23.193], [4.576, 5.53, 23.203], [6.079, 1.979, 19.221], [7.367, 1.975, 17.697], [7.208, 1.948, 15.777], [5.92, 6.061, 16.406], [3.593, 3.766, 17.587], [7.67, 5.593, 13.97], [4.514, 6.754, 15.57], [9.288, 6.056, 16.802], [1.084, 4.23, 18.178], [9.71, 8.918, 17.576], [6.936, 10.298, 13.044], [8.731, 3.436, 17.466], [3.432, 5.479, 19.567], [1.423, 9.694, 16.06], [1.22, 0.639, 14.967], [10.091, 7.593, 16.434], [2.994, 5.781, 15.766]]}, "run_times": ["melt and quench of 2 cells with the learned potential PET-MAD, 64 runs (160 atoms): 2,167 to 4,503 s each on 4 vCPUs (AMD EPYC, Intel Xeon).", "r²SCAN relaxation, 128 runs (160 atoms): 120 to 863 s each on 16 vCPUs (AMD EPYC, Intel Xeon).", "HSE06 single point, 4 runs (160 atoms): 440 to 1,287 s each on 16 vCPUs (AMD EPYC, Intel Xeon)."]}